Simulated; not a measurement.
{"formula": "Bi4Se3S3", "space_group": "Pmc2_1", "property": "lattice thermal conductivity", "of": {"temperature_K": 300}, "method": {"name": "the phonons' Boltzmann equation with three-phonon, four-phonon and isotope scattering, and wave-like tunnelling between branches, on forces from r²SCAN+rVV10", "program": "The DFT code, phono3py 4.13 and FourPhonon 1.3, with our own scripts for the force constants", "known_error": "In our test of r²SCAN+rVV10 near 300 K on 14 crystals of layers or chains, and none of molecules, it was typically a factor of 1.4 from the measured value, and mostly too high."}, "notes": ["Se and S are ordered here on sites with like surroundings, over which a real sample may mix them at random. The conductivity is the ordered model's. Scattering by disorder is left out, so the disordered alloy's may be several times lower, above all where it mixes unlike masses.", "The conductivity is a mean over directions, for the perfect lattice as it is at 0 K, whether or not that survives to this temperature.", "The force constants were fitted to the forces in 70 randomly displaced supercells, with Born charges found by perturbation theory with r²SCAN.", "The strongest bonds set the cubic forces' share, which says little of a loosely held atom.", "The carriers' medians are weighted by the heat that each mode carries, and that of the free path needn't be the product of the other two. These medians follow whichever modes still carry the heat, so more scattering can raise them.", "Branches are counted from the lowest at each wavevector.", "The phonons' mesh has 325 wavevectors, and a listed mode's share of the heat is that of all its equivalent wavevectors together. The modes nearest Γ also stand for the longer waves that the mesh misses, so their shares, and those of the lowest frequencies, depend on the mesh.", "Tunnelling between branches is in the conductivity, and is left out of the shares of the heat and of the medians.", "An element's sites are numbered in the order in which the structure lists them.", "Wavevectors q are in the reciprocal axes of the conventional cell.", "The vibrations are calculated without spin–orbit coupling, which can shift them with such heavy atoms.", "The remaining notes are on the crystal's structure and ground state.", "Without spin–orbit coupling, the gap in r²SCAN+rVV10 of a compound of Pb, Bi or Po can be far wider than the real one, as it is in PbTe and Bi₂Te₃.", "With spin–orbit coupling a gap in r²SCAN+rVV10 is usually too narrow, so it needn't be nearer the real one than the gap without."], "caution": "Some of these results are doubtful; see the notes after them.", "values": {"conductivity_W_per_m_K": 0.99, "conductivity_by_axis_W_per_m_K": {"a": 1.7, "b": null, "c": null}, "isotopically_pure_conductivity_W_per_m_K": 0.99, "conductivity_in_100_nm_grains_W_per_m_K": 0.81, "frequency_below_which_heat_is_carried_in_100_nm_grains_cm-1": {"50%": 31, "90%": 94}, "percent_of_heat_by_the_lowest_three_branches_in_100_nm_grains": 45, "lattice_thermal_diffusivity_mm2_per_s": 0.66, "isochoric_heat_capacity_MJ_per_m3_K": 1.5, "heat_carriers": {"median_free_path_nm": 16, "median_speed_km_per_s": 1.3, "median_lifetime_ps": 11, "percent_of_heat_capacity_that_carries_half_the_heat": 1.0}, "frequency_below_which_heat_is_carried_cm-1": {"50%": 25, "90%": 85}, "percent_of_heat_by_frequency_cm-1": {"0 to 20": 30, "20 to 40": 39, "40 to 60": 12, "60 to 80": 8, "80 to 100": 4, "100 to 120": 2, "over 120": 5}, "percent_of_heat_by_branch": {"1": 21, "2": 17, "3": 16, "4": 9, "5": 3, "6": 2, "7 to 60": 32}, "modes_that_carry_the_most_heat": [{"branch": 3, "at": "q = (1/13, 0, 0)", "equivalent_wavevectors": 2, "frequency_cm-1": 21, "speed_km_per_s": 3.2, "lifetime_ps": 36, "percent_of_heat": 4.5}, {"branch": 3, "at": "q = (1/13, 0, 1/5)", "equivalent_wavevectors": 4, "frequency_cm-1": 22, "speed_km_per_s": 2.8, "lifetime_ps": 22, "percent_of_heat": 3.5}, {"branch": 3, "at": "q = (0, 1/5, 0)", "equivalent_wavevectors": 2, "frequency_cm-1": 18, "speed_km_per_s": 2.9, "lifetime_ps": 24, "percent_of_heat": 2.2}, {"branch": 2, "at": "q = (1/13, 1/5, 0)", "equivalent_wavevectors": 4, "frequency_cm-1": 15, "speed_km_per_s": 1.6, "lifetime_ps": 45, "percent_of_heat": 2.1}, {"branch": 4, "at": "q = (1/13, 1/5, 0)", "equivalent_wavevectors": 4, "frequency_cm-1": 29, "speed_km_per_s": 2.9, "lifetime_ps": 12, "percent_of_heat": 2.0}, {"branch": 2, "at": "q = (1/13, 1/5, 1/5)", "equivalent_wavevectors": 8, "frequency_cm-1": 18, "speed_km_per_s": 1.5, "lifetime_ps": 24, "percent_of_heat": 1.9}, {"branch": 1, "at": "q = (0, 1/5, 0)", "equivalent_wavevectors": 2, "frequency_cm-1": 11, "speed_km_per_s": 1.8, "lifetime_ps": 55, "percent_of_heat": 1.9}, {"branch": 1, "at": "q = (1/13, 1/5, 0)", "equivalent_wavevectors": 4, "frequency_cm-1": 13, "speed_km_per_s": 1.7, "lifetime_ps": 33, "percent_of_heat": 1.8}], "heat_capacity_weighted_anharmonic_linewidth_percent_of_frequency": 4.0, "cubic_forces_at_classical_thermal_displacements_percent_of_harmonic": 19, "four_phonon_percent_of_heat_carrying_phonons_scattering": 9, "tunnelling_percent_of_conductivity": 18}, "structure": {"cell": {"a": 4.062, "b": 11.312, "c": 11.572}, "sites": [["Bi", "2a", 0, 0.0877, 0], ["Bi", "2a", 0, 0.2911, 0.3265], ["Bi", "2b", 0.5, 0.2114, 0.6505], ["Bi", "2b", 0.5, 0.4215, 0.9702], ["Se", "2a", 0, 0.0469, 0.7099], ["Se", "2a", 0, 0.3846, 0.5433], ["Se", "2b", 0.5, 0.1177, 0.4337], ["S", "2a", 0, 0.3075, 0.8651], ["S", "2b", 0.5, 0.1991, 0.1063], ["S", "2b", 0.5, 0.4456, 0.2738]], "relaxed_in": "r²SCAN+rVV10", "starting_structure": "a calculated one from the Materials Project"}, "ground_state": {"method": "r²SCAN+rVV10", "program": "dft", "energy_above_hull_meV_per_atom": 11, "magnetic_order": "none"}, "notes_on_the_results": {"notes": ["The lowest value by direction isn't settled, since much of it is tunnelling between modes, which this method overestimates across weakly bound layers or chains. So only the highest counts as a value.", "The conductivity would be 9% higher without four-phonon scattering, and 1% lower in the relaxation-time approximation.", "Our own correction for the longest sound waves, which phono3py's mesh samples poorly, gives 12% of the conductivity.", "The grains' walls are taken to scatter every phonon. The conductivity in grains includes 0.18 W/(m K) of tunnelling, which was calculated again with the walls' scattering added to the modes' widths.", "Tunnelling isn't calculated again for the mean values without four-phonon scattering and with one isotope of each element, but is held at 0.18 W/(m K).", "By the fitted force constants, the lowest optical mode at Γ is 16 cm⁻¹, moving the atoms mostly along a, with 77% of its kinetic energy on Bi (27% on Bi2 and 22% on Bi3) and 16% on Se; and the lowest mode of the waves that double the cell, at q = (0, 0, 1/2), is 12 cm⁻¹, moving the atoms mostly along a, with 74% of its kinetic energy on Bi (23% on Bi2 and 20% on Bi3) and 18% on Se. Under 40 cm⁻¹ the fit can be off by tens of cm⁻¹, and can hide a weak instability. A mode can be low because its atoms are heavy, so these shares needn't show which atom is held most loosely.", "At 300 K its phonons are strongly damped. Heat then also shifts their frequencies, which is left out, and can change the value by a third or more.", "A separate calculation of its harmonic spectrum, by frozen waves, found no imaginary mode at its own wavevectors."]}, "run_times": {"this_property": ["Drawing of randomly displaced supercells: 1 s on 4 vCPUs (AMD EPYC).", "r²SCAN+rVV10 single point, 74 runs: from 22 s (80 atoms, 4 k-points) to 78 s (100 atoms, 2×2×2 k-mesh) on 16 vCPUs, summing to 46 min.", "r²SCAN DFPT permittivity and Born charges with their ground state (20 atoms, 40 k-points, further k-points of its own for the field's response): 3.5 min on 16 vCPUs (AMD EPYC).", "phono3py and FourPhonon, phonon Boltzmann transport with three-phonon scattering and randomly sampled four-phonon processes, after a fit of force constants to given forces (20 atoms, 325 three-phonon q-points): 4.7 min on 16 vCPUs (Intel Xeon).", "Together these used 15 vCPU-hours."]}}